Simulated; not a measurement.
{"molecule": "ReO(OMe)", "what": "How methoxooxorhenium ionises, takes up an electron and breaks into ions, in the gas", "formula": "CH3O2Re", "ligands": {"OMe": "methoxo"}, "about": "Each species is calculated as one molecule in vacuum, in its lowest form found. Molecules are chosen to fill series, and some have never been made.", "series": ["The ions of MO(OMe), in the gas", "The ions of Re(O)X, in the gas", "The ions of ReOₙ(OMe), in the gas", "Ions by the loss of O from MO(OMe), in the gas", "Ions by the loss of O from Re(O)X, in the gas", "Ions by the loss of O from ReOₙ(OMe), in the gas", "Ions by the loss of OMe from MO(OMe), in the gas", "Ions by the loss of X from Re(O)X, in the gas", "Ions by the loss of OMe from ReOₙ(OMe), in the gas"], "method": {"program": "PySCF 2.15.1, with density fitting. Our own code converges most of its orbitals, by direct minimisation, moves the atoms, and does some of its sums in a faster order.", "structures": "Relaxed in ωB97X-D3(BJ) and def2-TZVP (def2-SVP on C and H past 12 atoms), with core potentials beyond Kr, and with diffuse s and p functions for an anion. Differences of its forces gave the harmonic vibrations. Hirshfeld's charges and spins rest on spherical, spin-restricted Hartree–Fock atoms in their ground configurations, with fractional fillings.", "search": "A neutral's shapes, conformers and spins were searched with the learned potential OrbMol-v2, and then with DFT. Each ion was relaxed in its likely spins, first in def2-SVP, from the neutral's structure, from forms that the potential proposed and, with up to 8 atoms, from stretched and bent ones. It's the lowest form that any start reached, even if its bonds changed. Other isomers weren't searched for, and may lie lower.", "energies": "Differences of single points on those structures, with all electrons and scalar relativity (X2C), in x2c-TZVPPall with diffuse s, p and d functions (on H, x2c-TZVPall with a diffuse s). Each electronic state is the lowest found in ωB97X-D3(BJ), and the other methods start from it. Open shells are unrestricted, and so is a singlet where that was found to lower it. The main method is ωB97M-V, whose VV10 term is added after convergence, and B2GP-PLYP is a double hybrid. Each species has the spin that is lowest in ωB97M-V, unless all three other functionals put another lower. PBE0, and r²SCAN more so, tend to spread a hole or an extra electron too widely, which makes such ions too stable. An anion counts only if it holds its electron, in ωB97M-V and at its own structure, since the energy of one that doesn't depends on the basis.", "CCSD(T)": "On BHandHLYP's determinant of the same state, in x2c-QZVPPall with diffuse s to f functions (on H, x2c-TZVPPall with diffuse s and p). The empty orbitals are cut to the natural ones with fillings over about 10⁻⁴, and MP2 adds the rest. The valence is correlated, with the outer core of groups 1 to 12 and the filled d shell of groups 13 and 14. It isn't extrapolated to a complete basis.", "shared_terms": "Every method's value includes the same spin–orbit shift, from two-component X2C with Boettger's screening, in a split-valence basis, with 30% exact and 70% non-collinear Slater exchange, whose spin part is scaled where a transition metal's spin would otherwise change. In tests that scaling itself lowered a state by up to 0.14 eV (2% of an ionisation energy), and which states had it isn't recorded. The shift can also miss much of a degenerate level's lowering, which matters most in small radicals of heavy metals. Adiabatic values and thresholds are for 0 K, with the same unscaled zero-point energies. Vertical ones have none. An affinity is positive where the anion lies below the neutral.", "neutrals_whose_search_was_refined_in_PBE0-D3(BJ)_in_dft": ["OCH3"]}, "checks_against_measurements": ["On 24 measured vertical ionisation energies of transition metals' compounds (d⁰ and d¹⁰ halides and oxides, metallocenes and two carbonyls), ωB97M-V is off by a mean of 0.22 eV (2.3%), which passes the limit of 5% that was set beforehand, as do its trends. It had no case like this one, so this counts as unchecked.", "On 23 measured adiabatic ionisation energies of transition metals' compounds (small oxides, carbonyls, Cp compounds and three monofluorides), ωB97M-V is off by a mean of 0.22 eV (2.9%), which passes the limit of 5% that was set beforehand, as do its trends. It had no case like this one, so this counts as unchecked.", "On 36 measured adiabatic electron affinities of transition metals' compounds (mostly oxides and carbonyls, with only two halides), ωB97M-V is off by a mean of 0.20 eV (9.8%), which passes the limit of 12% that was set beforehand, as do its trends. It had no case like this one, so this counts as unchecked.", "On 14 measured vertical detachment energies (two thirds of them of metal halides' closed-shell anions), ωB97M-V is off by a mean of 0.13 eV (2.7%), but that is too few to judge. It gave no value for 1 more. Its mean signed error is -2.0%, and its largest is 0.22 eV. Its differences between related molecules are 17% off, and 5 of the 5 that are clearly not zero have the right sign. The other methods' mean errors are PBE0-D3(BJ) 11.1% on 14, r²SCAN-D4 15.0% on 14, B2GP-PLYP-D3(BJ) 5.4% on 14, CCSD(T) 1.2% on 14.", "On 16 measured thresholds of dissociative ionisation (of halomethanes, three hydrides and three carbonyls), ωB97M-V is off by a mean of 0.25 eV (2.1%), which passes the limit of 3% that was set beforehand, as do its trends. It had no case like this one, so this counts as unchecked.", "Vertical affinities and the other thresholds have no check of their own."], "check_of_the_search": "120 of these molecules, of up to 25 atoms, were drawn at random and calculated again from other starts, with twice the search. Of 63 main-group ones, 59 kept their ionisation energies and adiabatic affinity within 0.05 eV (about 0.5% of an ionisation energy), and in 1 a value changed by over 0.2 eV or only one search found the ion. Of 57 with a transition metal, 54 kept their ionisation energies and adiabatic affinity within 0.05 eV (about 0.5% of an ionisation energy), and in none a value changed by over 0.2 eV or only one search found the ion.", "check_in_a_second_code": "Psi4 1.11 repeated ωB97M-V's single points for 56 small molecules drawn at random, from its own first guess and with no search for the electronic state. Of 99 adiabatic ionisation energies and affinities, 88 agree within 0.02 eV (about 0.2% of an ionisation energy, or 1% of an affinity), and 9 differ by over 0.1 eV. In 8 of those Psi4's total energies are the higher, as they would be if it stopped in a higher state. The median difference is 0.3 meV. ", "doubts": ["Some of these results are doubtful; see the notes after them."], "ionisation": {"vertical_ionisation_energy": {"eV": {"ωB97M-V": 8.31, "PBE0-D3(BJ)": 8.0, "r²SCAN-D4": 7.9, "B2GP-PLYP-D3(BJ)": 8.1, "CCSD(T)": 8.06}, "agreement": "They agree on its sign, and span 0.41 eV (5% of ωB97M-V's).", "of_which_eV": {"spin–orbit": 0.1}}, "adiabatic_ionisation_energy": {"eV": {"ωB97M-V": 8.21, "PBE0-D3(BJ)": 7.93, "r²SCAN-D4": 7.84, "B2GP-PLYP-D3(BJ)": 8.0, "CCSD(T)": 8.02}, "agreement": "They agree on its sign, and span 0.37 eV (5% of ωB97M-V's).", "of_which_eV": {"zero-point": 0.01, "spin–orbit": 0.08}}, "the_ion's_relaxation_from_the_neutral's_structure_in_ωB97M-V_eV": -0.09, "the_orbital_that_is_emptied_in_ωB97M-V": {"percent_on": {"Re 6s": 55, "Re 5d": 38, "O 2p": 6}, "rms_radius_Å": 1.6, "without_that_electron_it_is_a": "quartet"}}, "attachment": {"vertical_electron_affinity": {"eV": {"ωB97M-V": 1.39, "PBE0-D3(BJ)": 1.37, "r²SCAN-D4": 1.34, "B2GP-PLYP-D3(BJ)": 1.41, "CCSD(T)": 1.45}, "agreement": "They agree on its sign, and span 0.11 eV (8% of ωB97M-V's).", "of_which_eV": {"spin–orbit": 0.14}}, "adiabatic_electron_affinity": {"eV": {"ωB97M-V": 1.62, "PBE0-D3(BJ)": 1.57, "r²SCAN-D4": 1.54, "B2GP-PLYP-D3(BJ)": 1.64, "CCSD(T)": 1.72}, "agreement": "They agree on its sign, and span 0.18 eV (11% of ωB97M-V's).", "of_which_eV": {"zero-point": 0.04, "spin–orbit": 0.13}}, "anion's_vertical_detachment_energy": {"eV": {"ωB97M-V": 1.8, "PBE0-D3(BJ)": 1.83, "r²SCAN-D4": 1.79, "B2GP-PLYP-D3(BJ)": 1.83, "CCSD(T)": 1.85}, "agreement": "They agree on its sign, and span 0.06 eV (3% of ωB97M-V's).", "of_which_eV": {"spin–orbit": 0.19}}, "the_ion's_relaxation_from_the_neutral's_structure_in_ωB97M-V_eV": -0.2, "the_extra_electron's_orbital_in_the_relaxed_anion_in_ωB97M-V": {"percent_on": {"Re 5d": 100}, "rms_radius_Å": 1.2, "without_that_electron_it_is_a": "triplet"}}, "breaking": {"a_threshold_is": "The least energy that an electron has to bring, for two parts at rest in their lowest forms. An ion can appear later than that, since no barrier or rate of breaking is calculated, and attachment happens only at the molecule's resonances, which aren't calculated either. A negative threshold means that the step gives out energy. To break a bond into neutrals or an ion pair, an electron usually has to excite the molecule first, which can take several eV more than the energy given. Only the breaks that are listed were calculated, and another, such as one within a ligand or the loss of H2 or HX, may need less.", "breaks": [{"parts": [{"species": "Re(OMe)", "name": "methoxorhenium", "spins": {"Re(OMe)": "quintet", "Re(OMe)⁺": "sextet", "Re(OMe)⁻": "sextet"}, "in_ωB97M-V_eV": {"adiabatic ionisation energy": 7.44, "adiabatic electron affinity": 0.91}}, {"species": "O", "name": "oxygen atom", "spins": {"O": "triplet", "O⁺": "quartet", "O⁻": "doublet"}, "in_ωB97M-V_eV": {"adiabatic ionisation energy": 13.79, "adiabatic electron affinity": 1.47}}], "thresholds": [{"bond dissociation energy at 0 K": "ReO(OMe) → Re(OMe) + O", "eV": {"ωB97M-V": 6.9, "PBE0-D3(BJ)": 7.0, "r²SCAN-D4": 7.48, "B2GP-PLYP-D3(BJ)": 7.25, "CCSD(T)": 7.04}, "agreement": "They agree on its sign, and span 0.58 eV (8% of ωB97M-V's).", "of_which_eV": {"zero-point": -0.1, "spin–orbit": 0.12}}, {"dissociative ionisation": "e⁻ + ReO(OMe) → Re(OMe)⁺ + O + 2 e⁻", "eV": {"ωB97M-V": 14.34, "PBE0-D3(BJ)": 14.05, "r²SCAN-D4": 14.42, "B2GP-PLYP-D3(BJ)": 14.51, "CCSD(T)": 14.32}, "agreement": "They agree on its sign, and span 0.46 eV (3% of ωB97M-V's).", "of_which_eV": {"zero-point": -0.1, "spin–orbit": 0.16}, "dissociation_energy_of_ReO(OMe)⁺_into_these_in_ωB97M-V_eV": 6.13}, {"dissociative ionisation": "e⁻ + ReO(OMe) → Re(OMe) + O⁺ + 2 e⁻", "eV": {"ωB97M-V": 20.69, "PBE0-D3(BJ)": 20.83, "r²SCAN-D4": 21.17, "B2GP-PLYP-D3(BJ)": 20.89, "CCSD(T)": 20.54}, "agreement": "They agree on its sign, and span 0.63 eV (3% of ωB97M-V's).", "of_which_eV": {"zero-point": -0.1, "spin–orbit": 0.12}, "dissociation_energy_of_ReO(OMe)⁺_into_these_in_ωB97M-V_eV": 12.48}, {"dissociative attachment": "e⁻ + ReO(OMe) → Re(OMe)⁻ + O", "eV": {"ωB97M-V": 5.99, "PBE0-D3(BJ)": 6.09, "r²SCAN-D4": 6.56, "B2GP-PLYP-D3(BJ)": 6.41, "CCSD(T)": 6.0}, "agreement": "They agree on its sign, and span 0.57 eV (10% of ωB97M-V's).", "of_which_eV": {"zero-point": -0.15, "spin–orbit": 0.19}, "dissociation_energy_of_ReO(OMe)⁻_into_these_in_ωB97M-V_eV": 7.62}, {"dissociative attachment": "e⁻ + ReO(OMe) → Re(OMe) + O⁻", "eV": {"ωB97M-V": 5.43, "PBE0-D3(BJ)": 5.63, "r²SCAN-D4": 5.99, "B2GP-PLYP-D3(BJ)": 5.87, "CCSD(T)": 5.65}, "agreement": "They agree on its sign, and span 0.56 eV (10% of ωB97M-V's).", "of_which_eV": {"zero-point": -0.1, "spin–orbit": 0.12}, "dissociation_energy_of_ReO(OMe)⁻_into_these_in_ωB97M-V_eV": 7.06}, {"ion pair": "e⁻ + ReO(OMe) → Re(OMe)⁺ + O⁻ + e⁻", "eV": {"ωB97M-V": 12.87, "PBE0-D3(BJ)": 12.68, "r²SCAN-D4": 12.93, "B2GP-PLYP-D3(BJ)": 13.14, "CCSD(T)": 12.93}, "agreement": "They agree on its sign, and span 0.46 eV (4% of ωB97M-V's).", "of_which_eV": {"zero-point": -0.1, "spin–orbit": 0.16}}]}, {"parts": [{"species": "ReO", "name": "rhenium monoxide", "spins": {"ReO": "quartet", "ReO⁺": "quintet", "ReO⁻": "quintet"}, "in_ωB97M-V_eV": {"adiabatic ionisation energy": 8.53, "adiabatic electron affinity": 1.71}}, {"species": "OCH3", "name": "methoxy radical", "spins": {"OCH3": "doublet", "OCH3⁺": "singlet", "OCH3⁻": "singlet"}, "in_ωB97M-V_eV": {"adiabatic ionisation energy, to OCH3⁺ (rearranged)": 7.17, "adiabatic electron affinity": 1.46}, "notes": ["OCH3⁺ has 1 stretched or broken C–H bond (1.89 Å) and 1 new O–H contact at a bonding distance (0.98 Å).", "In the search's def2-SVP, the lowest form with the neutral's bonds is a triplet 3.5 eV higher, which may not be a minimum."]}], "thresholds": [{"bond dissociation energy at 0 K": "ReO(OMe) → ReO + OCH3", "eV": {"ωB97M-V": 4.63, "PBE0-D3(BJ)": 4.59, "r²SCAN-D4": 4.7, "B2GP-PLYP-D3(BJ)": 4.8, "CCSD(T)": 4.63}, "agreement": "They agree on its sign, and span 0.21 eV (5% of ωB97M-V's).", "of_which_eV": {"zero-point": -0.16}}, {"dissociative ionisation": "e⁻ + ReO(OMe) → ReO⁺ + OCH3 + 2 e⁻", "eV": {"ωB97M-V": 13.23, "PBE0-D3(BJ)": 12.9, "r²SCAN-D4": 13.0, "B2GP-PLYP-D3(BJ)": 13.54, "CCSD(T)": 13.09}, "agreement": "They agree on its sign, and span 0.64 eV (5% of ωB97M-V's).", "of_which_eV": {"zero-point": -0.16, "spin–orbit": 0.08}, "dissociation_energy_of_ReO(OMe)⁺_into_these_in_ωB97M-V_eV": 5.02}, {"dissociative ionisation": "e⁻ + ReO(OMe) → ReO + OCH3⁺ (rearranged) + 2 e⁻", "eV": {"ωB97M-V": 11.8, "PBE0-D3(BJ)": 11.95, "r²SCAN-D4": 12.14, "B2GP-PLYP-D3(BJ)": 11.97, "CCSD(T)": 11.77}, "agreement": "They agree on its sign, and span 0.37 eV (3% of ωB97M-V's).", "of_which_eV": {"zero-point": -0.04}, "dissociation_energy_of_ReO(OMe)⁺_into_these_in_ωB97M-V_eV": 3.67}, {"dissociative attachment": "e⁻ + ReO(OMe) → ReO⁻ + OCH3", "eV": {"ωB97M-V": 3.0, "PBE0-D3(BJ)": 2.99, "r²SCAN-D4": 3.16, "B2GP-PLYP-D3(BJ)": 3.3, "CCSD(T)": 3.06}, "agreement": "They agree on its sign, and span 0.31 eV (10% of ωB97M-V's).", "of_which_eV": {"zero-point": -0.17, "spin–orbit": 0.08}, "dissociation_energy_of_ReO(OMe)⁻_into_these_in_ωB97M-V_eV": 4.62}, {"dissociative attachment": "e⁻ + ReO(OMe) → ReO + OCH3⁻", "eV": {"ωB97M-V": 3.16, "PBE0-D3(BJ)": 3.21, "r²SCAN-D4": 3.31, "B2GP-PLYP-D3(BJ)": 3.3, "CCSD(T)": 3.09}, "agreement": "They agree on its sign, and span 0.22 eV (7% of ωB97M-V's).", "of_which_eV": {"zero-point": -0.19}, "dissociation_energy_of_ReO(OMe)⁻_into_these_in_ωB97M-V_eV": 4.66}, {"ion pair": "e⁻ + ReO(OMe) → ReO⁻ + OCH3⁺ (rearranged) + e⁻", "eV": {"ωB97M-V": 10.17, "PBE0-D3(BJ)": 10.36, "r²SCAN-D4": 10.6, "B2GP-PLYP-D3(BJ)": 10.47, "CCSD(T)": 10.21}, "agreement": "They agree on its sign, and span 0.43 eV (4% of ωB97M-V's).", "of_which_eV": {"zero-point": -0.05, "spin–orbit": 0.08}}]}], "notes": ["In ωB97M-V the lowest dissociative ionisation here is e⁻ + ReO(OMe) → ReO + OCH3⁺ (rearranged) + 2 e⁻, at 11.80 eV. It's the lowest in the other methods too.", "Of the thresholds given, the lowest whose ion keeps its own bonds is e⁻ + ReO(OMe) → ReO⁺ + OCH3 + 2 e⁻, at 13.23 eV.", "In ωB97M-V the lowest dissociative attachment here is e⁻ + ReO(OMe) → ReO⁻ + OCH3, at 3.00 eV. It's the lowest in the other methods too."]}, "structures": [{"species": "ReO(OMe)", "spin": "triplet", "⟨S²⟩_in_ωB97M-V": 2.02, "spins_relaxed": ["singlet", "triplet", "quintet"], "electronic_energies_of_other_low_spins_over_this_one_eV": {"singlet": {"ωB97M-V": 0.37, "PBE0-D3(BJ)": 0.33, "r²SCAN-D4": 0.14, "B2GP-PLYP-D3(BJ)": 0.29, "note": "This is a mixture of spins (⟨S²⟩ is 1.00 in ωB97M-V), so the pure singlet's gap may differ much. It's probably about twice as large."}}, "starts_relaxed": {"by the learned potential": 58, "by DFT": 15}, "in_ωB97X-D3(BJ)": {"parts": [{"part": "Re", "count": 1, "Hirshfeld_charge_e": 0.37, "Hirshfeld_spin": 1.98}, {"part": "O", "count": 1, "distances_Å": {"Re–O": 1.679}, "Hirshfeld_charge_e": -0.3, "Hirshfeld_spin": -0.03}, {"part": "OMe", "count": 1, "distances_Å": {"Re–O": 1.826}, "Hirshfeld_charge_e": -0.06, "Hirshfeld_spin": 0.04}], "angles_degrees": {"O–Re–O": [147]}, "zero_point_energy_eV": 1.223, "harmonic_wavenumbers_cm⁻¹": "74 90 218 261 577 1067 1182 1189 1215 1484 1500 1502 3066 3151 3153", "atoms_Å": "Re 0.000 0.000 0.000; O 0.791 -0.069 1.479; C -1.386 -2.137 -1.816; O -0.884 -0.919 -1.307; H -0.576 -2.863 -1.903; H -2.157 -2.524 -1.147; H -1.817 -1.949 -2.801"}}, {"species": "ReO(OMe)⁺", "spin": "quartet", "⟨S²⟩_in_ωB97M-V": 3.77, "spins_relaxed": ["doublet", "quartet"], "electronic_energies_of_other_low_spins_over_this_one_eV": {"doublet": {"ωB97M-V": 0.46, "PBE0-D3(BJ)": 0.56, "r²SCAN-D4": 0.45, "B2GP-PLYP-D3(BJ)": 0.49, "note": "This is a mixture of spins (⟨S²⟩ is 1.57 in ωB97M-V), so the pure doublet's gap may differ much."}}, "starts_relaxed": {"by the learned potential": 40, "by DFT": 12}, "in_ωB97X-D3(BJ)": {"parts": [{"part": "Re", "count": 1, "Hirshfeld_charge_e": 1.02, "Hirshfeld_spin": 2.84}, {"part": "O", "count": 1, "distances_Å": {"Re–O": 1.657}, "Hirshfeld_charge_e": -0.17, "Hirshfeld_spin": 0.06}, {"part": "OMe", "count": 1, "distances_Å": {"Re–O": 1.792}, "Hirshfeld_charge_e": 0.14, "Hirshfeld_spin": 0.1}], "angles_degrees": {"O–Re–O": [141]}, "zero_point_energy_eV": 1.23, "harmonic_wavenumbers_cm⁻¹": "55 107 248 297 600 1095 1147 1171 1184 1480 1480 1488 3092 3201 3202", "atoms_Å": "Re 0.000 0.000 0.000; O -1.396 -0.082 0.890; C 0.309 0.148 -3.118; O 0.570 0.093 -1.696; H -0.768 0.148 -3.283; H 0.778 -0.729 -3.561; H 0.767 1.064 -3.490"}}, {"species": "ReO(OMe)⁻", "spin": "doublet", "⟨S²⟩_in_ωB97M-V": 0.76, "spins_relaxed": ["doublet", "quartet", "sextet"], "starts_relaxed": {"by the learned potential": 44, "by DFT": 13}, "in_ωB97X-D3(BJ)": {"parts": [{"part": "Re", "count": 1, "Hirshfeld_charge_e": -0.26, "Hirshfeld_spin": 1.04}, {"part": "O", "count": 1, "distances_Å": {"Re–O": 1.708}, "Hirshfeld_charge_e": -0.45, "Hirshfeld_spin": -0.04}, {"part": "OMe", "count": 1, "distances_Å": {"Re–O": 1.889}, "Hirshfeld_charge_e": -0.29, "Hirshfeld_spin": -0.01}], "angles_degrees": {"O–Re–O": [177]}, "zero_point_energy_eV": 1.183, "harmonic_wavenumbers_cm⁻¹": "29i 24 206 219 470 1004 1179 1188 1266 1476 1496 1499 2985 3037 3038", "atoms_Å": "Re 0.000 0.000 0.000; O 1.124 0.776 1.025; C -1.957 -1.698 -1.984; O -1.182 -0.928 -1.144; H -2.884 -2.014 -1.484; H -2.234 -1.136 -2.888; H -1.418 -2.603 -2.300"}}], "notes_on_the_results": {"doubts": ["CCSD(T) is unsure, since its triples move it by 0.77 eV for e⁻ + ReO(OMe) → Re(OMe)⁺ + O + 2 e⁻ (and over 0.6 eV for 4 more thresholds).", "The methods disagree on the spin of ReO: the doublet is lower in r²SCAN-D4, by up to 0.04 eV. The relaxed ReO is taken as the quartet in every method.", "The methods disagree on the spin of ReO: the sextet is lower in PBE0-D3(BJ) and r²SCAN-D4, by up to 0.15 eV. The relaxed ReO is taken as the quartet in every method.", "The run of ReO with spin–orbit coupling didn't converge in its own spin, so its values lack that shift.", "The methods disagree on the spin of ReO⁺: the triplet is lower in B2GP-PLYP-D3(BJ), by up to 0.37 eV. The relaxed ReO⁺ is taken as the quintet in every method.", "The methods disagree on the spin of ReO⁺: the singlet is lower in B2GP-PLYP-D3(BJ), by up to 0.14 eV. The relaxed ReO⁺ is taken as the quintet in every method."]}, "run_times": ["search over shapes, conformers and spins, with the learned potential OrbMol-v2, 3 runs (2 to 7 atoms): 13 to 46 s each on 4 vCPUs (AMD EPYC).", "ωB97X-D3(BJ) relaxations of a neutral species, with its vibrations, and its single points in four functionals and with spin–orbit coupling, and its ions at that structure, its Hartree–Fock orbitals and its dipole in small fields, in PySCF, 5 runs (1 to 7 atoms): 36 to 2,052 s each on 4 vCPUs (AMD EPYC).", "CCSD(T) in a quadruple-zeta basis, in PySCF, 6 runs (7 atoms): 307 to 832 s each on 16 vCPUs (AMD EPYC, Intel Xeon).", "search over the ions' shapes, conformers and spins, with the learned potential OrbMol-v2, 3 runs (5 to 7 atoms): 32 to 41 s each on 4 vCPUs (AMD EPYC).", "ωB97X-D3(BJ) relaxations of a cation, with its vibrations, and its single points in four functionals and with spin–orbit coupling, in PySCF, 5 runs (1 to 7 atoms): 7 to 686 s each on 4 vCPUs (AMD EPYC).", "ωB97X-D3(BJ) relaxations of an anion, with its vibrations, and its single points in four functionals and with spin–orbit coupling, in PySCF, 5 runs (1 to 7 atoms): 10 to 738 s each on 4 vCPUs (AMD EPYC).", "CCSD(T) in a quadruple-zeta basis, in PySCF, 9 runs (2 to 6 atoms): 59 to 565 s each on 8 vCPUs (AMD EPYC).", "CCSD(T) in a quadruple-zeta basis, in PySCF, 6 runs (1 to 5 atoms): 5 to 30 s each on 4 vCPUs (AMD EPYC)."]}